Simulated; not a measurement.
{"formula": "Cs2NaAlCl6", "space_group": "Fm-3m", "property": "orbital make-up of the electronic states", "method": {"name": "r²SCAN+rVV10, with Löwdin's projections of the states", "program": "our DFT code", "known_error": "In our tests on 61 crystals, our DFT code and VASP agreed within 0.05 eV on a centre and 1 point on a share nine times in ten, but another choice of orbitals often changes a share by 10 to 60% of itself, and typically moves a centre by 0.1 eV, or by 0.3 for an early metal's d and 0.7 for a metal's p."}, "notes": ["Our DFT code projects the states on free atoms' orbitals, made orthogonal by Löwdin's method, and our own script averages over energy, so counts and shares are approximate.", "A shell's centre is the mean energy of the middle 80% of its filled states, over all its element's atoms, and its marks are the means around their 10% and 90% points. Its count includes its share of the bonds, so a formally empty shell has one too.", "Energies are from the valence-band top, and states are counted down to −17 eV. A shell may have gaps between its marks, so its centre is a mean and needn't be a level. Weight in a distant band can pull a mark far out, and the centre too.", "The shares of the highest filled and the lowest empty state are means over any states that are degenerate with them. Those within 0.3 eV can differ, since a flatter band nearby can outweigh that state.", "The empty d shell of Cs isn't projected on, so the other atoms' shares take in part of that weight.", "These states are calculated without spin–orbit coupling, which would split Cs 5p.", "The remaining notes are on the crystal's structure and ground state.", "The gap of a halide in r²SCAN+rVV10 is typically 25 to 35% too narrow, by our tests."], "caution": "Some of these results are doubtful; see the notes after them.", "values": {"filled_shells": {"Cs 5p": {"electrons_per_atom": 6.0, "centre_eV": -5.78, "lower_mark_eV": -5.9, "upper_mark_eV": -5.2}, "Al 3p": {"electrons_per_atom": 1.5, "centre_eV": null, "lower_mark_eV": null, "upper_mark_eV": -2.8}, "Cl 3p": {"electrons_per_atom": 5.6, "centre_eV": -1.34, "lower_mark_eV": -3.4, "upper_mark_eV": -0.3}}, "shares_within_0.3_eV_of_the_valence_band_top_percent": {"Cl 3p": 99, "the rest": 1}, "shares_within_0.3_eV_of_the_conduction_band_bottom_percent": {"Cl 3p": 13, "the rest": 87}, "shares_of_the_highest_filled_state_percent": {"Cl 3p": 100}, "shares_of_the_lowest_empty_state_percent": {"Cl 3p": 11, "the rest": 89}}, "structure": {"cell": {"a": 10.187}, "sites": [["Cs", "8c", 0.25, 0.25, 0.25], ["Na", "4a", 0, 0, 0], ["Al", "4b", 0.5, 0.5, 0.5], ["Cl", "24e", 0.2704, 0, 0]], "relaxed_in": "r²SCAN+rVV10", "starting_structure": "a calculated one from the Open Quantum Materials Database"}, "ground_state": {"method": "r²SCAN+rVV10", "program": "our DFT code", "energy_above_hull_meV_per_atom": 0, "magnetic_order": "none"}, "notes_on_the_results": {"notes": ["Part of Al 3p lies far down, among the s bands, which pull its lower mark down to −13.8 eV, and can pull its centre too, which comes out at −7.96 eV, so neither is given as a value.", "The highest energy at which Cs 5p holds most of the states is −5.63 eV, and the next band begins 0.55 eV above that.", "The rest of the states lies in shells that aren't named, such as most elements' outer s, or in no orbital, as between the atoms. At the conduction-band bottom it is so large that the named shells are a poor description. Most metals' empty p shells aren't projected on, so their neighbours' counts and shares take in part of that weight."]}, "run_times": {"this_property": ["Our DFT code, r²SCAN+rVV10 single point with density of states (10 atoms, 5×5×5 k-mesh, 10×10×10 k-mesh for the density of states): 11 s on 16 vCPUs (Intel Xeon)."]}}